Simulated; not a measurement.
{"formula": "Hf4Cr4Si7", "space_group": "I4/mmm", "property": "Bader charges", "method": {"name": "r²SCAN, with Bader's analysis of the density", "program": "our DFT code", "known_error": "In our tests on over 100 crystals, our DFT code's and VASP's mean charges of an element differed by 0.01 e in the median, and by about 0.3 e at most, in perchlorates, where our DFT code's match a calculation with all the electrons."}, "notes": ["Sites are numbered by element in the order of the structure's list, and are given only where an element's atoms differ by 0.05 e or more.", "A Bader charge is not an oxidation state: in a salt it's usually smaller, and in an alloy it also counts how the atoms share the space.", "Our own script averages the atoms' charges, and gives any maximum of the density on a bond between two like atoms of a non-metal or metalloid to those atoms.", "Electrons between the atoms, as in an electride, count as an atom's unless the density has a maximum there.", "The values leave out spin–orbit coupling.", "The remaining notes are on the crystal's structure and ground state.", "r²SCAN puts the magnetic metals Cr, Fe and Co too low in energy beside many of their compounds, so one that has been made can seem unstable, most of all where that element is among its competing phases.", "r²SCAN can give a metal moments that are too large, or that the real one lacks, and can choose the wrong order."], "values": {"mean_charges_e": {"Hf": 1.45, "Cr": 0.38, "Si": -1.05}, "charges_of_unlike_sites_e": {"Si1": -1.44, "Si2": -1.36, "Si3": -0.44, "Si4": -1.16}, "mean_basin_volumes_Å3": {"Hf": 13.9, "Cr": 11.1, "Si": 17.6}}, "structure": {"cell": {"a": 13.266, "c": 5.069}, "sites": [["Hf", "8h", 0.3638, 0.3638, 0], ["Hf", "8i", 0.1936, 0, 0], ["Cr", "16k", 0.1485, 0.6485, 0.25], ["Si", "4e", 0, 0, 0.2497], ["Si", "8h", 0.2047, 0.2047, 0], ["Si", "8i", 0.4108, 0, 0], ["Si", "8j", 0.2122, 0.5, 0]], "relaxed_in": "r²SCAN", "starting_structure": "a calculated one from the Materials Cloud three-dimensional crystals database, as copied in the data set Massive Atomic Diversity"}, "ground_state": {"method": "r²SCAN", "program": "our DFT code", "energy_above_hull_meV_per_atom": 16, "magnetic_order": "antiferromagnetic"}, "run_times": {"this_property": ["Our DFT code, r²SCAN single point with Bader charges (60 atoms, 108 k-points, spin-polarised): 3.6 min on 16 vCPUs (AMD EPYC)."]}}